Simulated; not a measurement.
{"formula": "ThOTe", "space_group": "P4/nmm", "property": "the gap and the moments in a hybrid functional", "method": {"name": "a hybrid functional, starting from the crystal as relaxed in r²SCAN", "program": "dft", "settings": {"hybrid": "B3LYP"}, "run_in": "B3LYP", "as_run": ["The DFT code calculated the crystal as relaxed in r²SCAN, with no atom moved, in B3LYP, which has 20% exact exchange at every range, with parameters fitted to molecules."], "in_general": "Bands and any moments are made self-consistent in the hybrid from the ground state's magnetic order, with atoms held and without spin–orbit coupling. The less a crystal screens, the more exact exchange it needs. In our tests against 125 nonmagnetic solids' measured gaps, HSE06 was mostly nearer where PBE0 gave under 5 eV, which averaged 0.5 too wide. PBE0 was nearer above. Beyond 6.5 eV both fell short. The DFT code gives the levels and the moments, and our own scripts find the band edges among them.", "caveats": ["Spin–orbit coupling, which is left out, may narrow this gap. In our tests on 257 tellurides, pooled over methods from PBE and r²SCAN to hybrids and G₀W₀, it took 0.2 eV off the gap in the median, and up to 0.6."]}, "notes": ["The DFT code calculated the crystal as relaxed in r²SCAN, with no atom moved, in B3LYP, which has 20% exact exchange at every range, with parameters fitted to molecules."], "values": {"band_gap_by_B3LYP_in_eV": 1.96}, "structure": {"origin_choice": 2, "cell": {"a": 4.041, "c": 8.969}, "sites": [["Th", "2c", 0.25, 0.25, 0.1466], ["O", "2a", 0.75, 0.25, 0], ["Te", "2c", 0.25, 0.25, 0.6724]], "relaxed_in": "r²SCAN", "starting_structure": "a measured one from the Crystallography Open Database"}, "notes_on_the_results": {"notes": ["Band gap (B3LYP): 1.96 eV, direct, at Γ. Spin–orbit coupling, which is left out, may narrow this gap. In our tests on 257 tellurides, pooled over methods from PBE and r²SCAN to hybrids and G₀W₀, it took 0.2 eV off the gap in the median, and up to 0.6. r²SCAN's own gap is 1.10 eV, and direct."]}, "run_times": {"this_calculation": ["B3LYP single point with band energies (6 atoms, 147 k-points, bands at 1 k-point): 42 s on 16 vCPUs (Intel Xeon)."]}}